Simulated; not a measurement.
{"material": "amorphous SiO₂/largely crystalline HfO₂ with an oxide layer of 50% Lu and 50% Pa", "family": "dipole layers between amorphous silica and largely crystalline hafnia", "design": {"dopant": "Lu", "codopant": "Pa", "share": 50}, "added_cations_1e14_per_cm2": {"Lu": 3.63, "Pa": 3.63}, "method": "Learned potentials made this structure. NEP89 quenched the two films, and PET-MAD relaxed them, and then, with every mass set to 25 u, melted the middle of the stack at 5000 K, held it at 3200 K for 4.5 ps, cooled it to 1400 K in 9 ps and then to 100 K, and relaxed it. r²SCAN at 500 eV (PAW, Γ point, dipole correction) then relaxed it for up to 12 steps, towards 0.12 eV/Å. Atoms tagged 0 stayed where the potentials put them, and those tagged 2 moved as one body. The undoped stacks' and crystalline oxides' values were calculated beforehand in the DFT code, with the same PAW files. A threshold shift is the vacuum step of a blank, which is the same stack with a layer of HfO₂, less this stack's.", "check_against_measurements": "This method missed its check: for six elements, differences between mean shifts were 0.32 V off, where 0.25 was allowed and predicting no change gives 0.44. That supports a large change's direction, and not its size. The other quantities are unchecked. No measured shift was compared for Lu. No measured shift was compared for Pa.", "limits": "There is no silicon channel, gate metal or fixed charge, and the layer was put at the interface by hand. The potentials have no explicit long-range electrostatics. PET-MAD's energies favour large dipoles more than r²SCAN's do, so it probably exaggerates differences between layers. The slab's free faces can set its gap. The melt's height is fixed by an assumed volume for each oxide, which the added thickness mostly repeats.", "note": "This is one small glass. Its step scatters from glass to glass by 0.6 to 1.2 V, depending on the layer, so only the mean of many is a prediction. A state's shares are as the DFT code divides it among the atoms, and another division would give other shares.", "zero_of_the_shifts": "The blank only adds HfO₂ to HfO₂, which should shift nothing, yet its vacuum step lies 0.26 ± 0.05 V from that of the stack with no layer, for an unknown cause. So the zero of these shifts is unsure by about that much, and those from the blank were mostly more negative than the measured ones.", "threshold_shift_of_all_cells_V": {"mean": 0.011, "standard_error": 0.061, "cells": 128, "mean_from_the_stack_with_no_layer": 0.276}, "r2SCAN": {"vacuum_step_hafnia_less_silica_eV": 0.023, "slab_gap_eV": 1.875, "highest_filled_state_shares": {"O": 0.95, "Si": 0.0, "Hf": 0.05, "Lu": 0.0, "Pa": 0.0}, "lowest_empty_state_shares": {"O": 0.1, "Si": 0.0, "Hf": 0.0, "Lu": 0.0, "Pa": 0.89}, "threshold_shift_V": -1.451, "largest_force_left_eV_per_angstrom": 0.066, "dopants": {"Lu": {"effective_coordination_number": 5.63, "oxygen_bond_angstrom": 2.254, "share_of_its_oxygens_on_Si": 0.61, "share_of_its_oxygens_on_Hf": 0.48}, "Pa": {"effective_coordination_number": 6.03, "oxygen_bond_angstrom": 2.213, "share_of_its_oxygens_on_Si": 0.42, "share_of_its_oxygens_on_Hf": 0.62}}, "Si_O_Si_bridges": 39, "oxygens_on_one_Si": 18, "O_O_bonds": 0}, "structure_from_the_learned_potentials": {"cell_angstrom": [10.5, 10.5, 29.0], "elements": "O Si Si Si O O O Si O O O Si Si O Si O Si Si Si O Si O O Si O O O Si Si O O O O O Si O O Si O O Si O O O O Si O O Si O O O O Si O Si O O O Si Si O O Si O O O O O O O O O O O O O O O Hf O O O Hf O O O Hf O O Hf O Hf O O O O Hf O O O Hf O O Hf O O Hf Hf Hf O O O Hf O Hf O O O O O Hf Hf Hf Hf O O O Hf Hf O O Hf O O O Hf Hf Hf O Hf O O O Lu O O O O O Pa O O Lu O Pa O O Lu Pa Pa O O O Lu O O O", "tags": "001111000001101110010001101001100011101001111100110101001111100011011110122121111112121212212111211222211221211221212212121221111222122211212221111111111111111111111111", "positions_angstrom": [[3.377, 3.662, 5.703], [4.443, 4.417, 6.686], [7.353, 6.817, 8.707], [2.388, 3.639, 12.261], [7.742, 10.312, 11.628], [1.249, 10.353, 12.234], [4.053, 10.207, 8.151], [3.452, 9.07, 7.148], [10.32, 10.194, 5.516], [0.429, 7.787, 6.799], [9.6, 4.135, 7.014], [2.709, 0.472, 12.137], [4.557, 10.18, 9.713], [0.727, 4.237, 5.059], [2.759, 5.47, 14.792], [3.421, 0.3, 10.671], [7.157, 0.968, 10.718], [1.226, 7.245, 8.148], [0.24, 4.218, 8.133], [6.328, 4.766, 15.531], [5.361, 7.169, 6.631], [0.87, 9.965, 7.971], [9.397, 2.346, 5.025], [5.258, 7.174, 10.656], [0.474, 1.595, 9.734], [4.699, 8.564, 6.244], [6.78, 0.409, 17.98], [9.644, 3.925, 5.427], [10.428, 0.563, 8.646], [6.558, 2.073, 11.754], [9.554, 10.026, 9.605], [4.219, 6.012, 6.564], [7.773, 5.666, 7.658], [6.551, 6.678, 5.639], [9.673, 2.446, 10.27], [5.617, 4.006, 10.328], [10.033, 3.882, 9.57], [0.819, 9.331, 6.471], [2.752, 2.078, 12.483], [2.749, 7.837, 7.986], [1.814, 3.294, 5.905], [8.604, 7.78, 8.845], [1.814, 6.821, 17.843], [5.718, 4.167, 13.005], [5.504, 7.18, 12.274], [7.788, 8.023, 15.476], [6.019, 4.172, 6.294], [0.948, 5.666, 8.244], [9.658, 8.42, 9.911], [5.948, 0.495, 9.732], [9.992, 1.498, 7.393], [8.234, 1.854, 9.763], [1.41, 1.772, 5.495], [4.177, 4.493, 9.789], [2.364, 9.515, 6.02], [7.235, 5.285, 6.149], [9.801, 8.024, 18.029], [2.968, 4.005, 10.756], [0.614, 7.83, 9.529], [6.042, 3.562, 14.477], [6.48, 3.668, 11.648], [4.112, 3.984, 8.211], [5.928, 7.349, 8.159], [10.37, 1.303, 5.811], [4.217, 6.123, 10.008], [9.622, 1.978, 11.842], [1.483, 3.366, 7.503], [4.945, 2.527, 15.029], [4.841, 8.668, 10.261], [7.941, 4.38, 11.671], [7.474, 8.103, 13.877], [8.346, 4.826, 5.032], [9.853, 3.344, 15.562], [3.453, 5.421, 22.157], [10.452, 0.17, 22.154], [0.412, 3.396, 18.749], [6.952, 7.949, 21.967], [8.238, 9.408, 16.166], [4.476, 9.401, 19.269], [8.572, 9.653, 18.247], [9.826, 9.886, 19.746], [1.958, 9.018, 19.518], [6.251, 7.721, 16.019], [10.453, 3.947, 23.543], [5.938, 10.321, 15.158], [8.701, 2.654, 23.914], [8.857, 6.749, 20.306], [1.702, 1.284, 22.437], [10.406, 5.337, 17.205], [5.202, 7.906, 23.922], [3.453, 3.946, 23.54], [0.805, 3.958, 12.361], [5.204, 1.283, 22.437], [9.405, 0.868, 17.388], [6.967, 8.468, 18.671], [8.551, 1.666, 20.091], [3.451, 2.695, 21.953], [5.371, 9.279, 17.4], [1.567, 1.256, 20.379], [1.706, 5.094, 23.974], [3.452, 0.168, 22.151], [8.702, 6.539, 22.454], [1.702, 2.653, 23.908], [3.492, 5.302, 18.973], [3.934, 0.829, 15.165], [8.703, 10.35, 23.971], [10.453, 5.423, 22.161], [7.01, 6.762, 19.629], [10.451, 9.203, 23.549], [10.432, 1.594, 19.226], [8.889, 6.913, 15.831], [5.202, 2.652, 23.909], [10.445, 2.699, 21.956], [3.348, 7.464, 19.515], [5.203, 5.093, 23.972], [6.837, 2.132, 19.245], [10.443, 7.95, 21.968], [8.7, 7.907, 23.929], [4.455, 7.492, 17.781], [6.951, 2.697, 21.954], [7.575, 2.896, 17.434], [8.702, 1.286, 22.439], [4.143, 3.714, 20.124], [5.205, 6.535, 22.45], [6.954, 3.946, 23.542], [5.958, 3.939, 19.476], [7.479, 2.771, 14.43], [1.371, 6.259, 14.874], [0.446, 0.504, 15.922], [3.452, 9.202, 23.546], [6.954, 5.422, 22.159], [1.704, 10.349, 23.968], [0.201, 8.004, 19.854], [5.201, 10.348, 23.969], [1.7, 7.907, 23.921], [8.704, 5.095, 23.975], [0.465, 7.273, 16.411], [1.789, 4.664, 17.975], [6.953, 9.201, 23.548], [1.632, 6.597, 20.386], [1.703, 6.536, 22.451], [6.953, 0.168, 22.154], [3.45, 7.946, 21.966], [5.149, 6.652, 20.367], [7.95, 6.622, 12.326], [5.025, 1.62, 20.188], [3.779, 10.304, 13.256], [1.338, 0.768, 17.839], [9.32, 8.075, 11.456], [8.843, 5.365, 13.846], [3.098, 0.54, 19.098], [9.489, 0.792, 14.454], [4.086, 6.458, 14.852], [4.928, 5.686, 16.902], [3.085, 2.884, 18.715], [8.501, 4.676, 16.602], [0.672, 9.113, 15.693], [4.176, 0.52, 17.188], [9.658, 10.299, 12.525], [9.5, 3.494, 13.451], [5.015, 8.417, 14.132], [3.871, 9.076, 15.638], [2.049, 1.31, 15.164], [7.089, 5.748, 17.902], [7.656, 1.086, 15.874], [2.942, 4.647, 16.245], [2.984, 4.526, 13.491], [6.83, 6.637, 10.273]]}, "structure_after_r2SCAN": {"cell_angstrom": [10.5, 10.5, 29.0], "elements": "O Si Si Si O O O Si O O O Si Si O Si O Si Si Si O Si O O Si O O O Si Si O O O O O Si O O Si O O Si O O O O Si O O Si O O O O Si O Si O O O Si Si O O Si O O O O O O O O O O O O O O O Hf O O O Hf O O O Hf O O Hf O Hf O O O O Hf O O O Hf O O Hf O O Hf Hf Hf O O O Hf O Hf O O O O O Hf Hf Hf Hf O O O Hf Hf O O Hf O O O Hf Hf Hf O Hf O O O Lu O O O O O Pa O O Lu O Pa O O Lu Pa Pa O O O Lu O O O", "tags": "001111000001101110010001101001100011101001111100110101001111100011011110122121111112121212212111211222211221211221212212121221111222122211212221111111111111111111111111", "positions_angstrom": [[3.377, 3.662, 5.703], [4.443, 4.417, 6.686], [7.363, 6.832, 8.699], [2.458, 3.798, 12.236], [7.753, 10.45, 11.587], [1.256, 10.574, 12.21], [4.053, 10.207, 8.151], [3.452, 9.07, 7.148], [10.32, 10.194, 5.516], [0.429, 7.787, 6.799], [9.6, 4.135, 7.014], [2.733, 0.652, 12.081], [4.558, 10.252, 9.697], [0.727, 4.237, 5.059], [2.802, 5.814, 14.657], [3.406, 0.407, 10.612], [7.14, 1.084, 10.674], [1.226, 7.245, 8.148], [0.24, 4.218, 8.133], [6.339, 5.123, 15.358], [5.361, 7.169, 6.631], [0.87, 9.965, 7.971], [9.397, 2.346, 5.025], [5.294, 7.26, 10.658], [0.464, 1.622, 9.707], [4.699, 8.564, 6.244], [6.809, 0.813, 17.829], [9.644, 3.925, 5.427], [10.428, 0.563, 8.646], [6.534, 2.203, 11.696], [9.555, 10.042, 9.608], [4.219, 6.012, 6.564], [7.773, 5.666, 7.658], [6.551, 6.678, 5.639], [9.662, 2.485, 10.222], [5.724, 4.117, 10.2], [10.041, 3.919, 9.564], [0.819, 9.331, 6.471], [2.892, 2.245, 12.474], [2.749, 7.837, 7.986], [1.814, 3.294, 5.905], [8.615, 7.804, 8.812], [1.869, 7.254, 17.633], [5.759, 4.426, 12.834], [5.581, 7.323, 12.264], [7.848, 8.413, 15.326], [6.019, 4.172, 6.294], [0.948, 5.666, 8.244], [9.658, 8.434, 9.898], [5.938, 0.582, 9.701], [9.992, 1.498, 7.393], [8.222, 1.918, 9.696], [1.41, 1.772, 5.495], [4.237, 4.57, 9.757], [2.364, 9.515, 6.02], [7.235, 5.285, 6.149], [9.891, 8.484, 17.828], [3.039, 4.089, 10.726], [0.612, 7.836, 9.529], [6.053, 3.893, 14.346], [6.554, 3.8, 11.547], [4.112, 3.984, 8.211], [5.928, 7.349, 8.159], [10.37, 1.303, 5.811], [4.26, 6.198, 10.014], [9.604, 2.064, 11.784], [1.483, 3.366, 7.503], [4.954, 2.874, 14.907], [4.861, 8.75, 10.254], [8.036, 4.454, 11.616], [7.576, 8.45, 13.723], [8.346, 4.826, 5.032], [9.91, 3.569, 15.464], [3.488, 5.89, 21.954], [10.487, 0.638, 21.951], [0.384, 3.834, 18.57], [6.987, 8.417, 21.763], [8.272, 9.803, 16.007], [4.512, 9.806, 19.088], [8.612, 10.049, 18.106], [9.849, 10.312, 19.592], [2.011, 9.466, 19.339], [6.31, 8.097, 15.846], [10.488, 4.416, 23.339], [5.949, 10.673, 15.027], [8.736, 3.122, 23.711], [8.901, 7.205, 20.098], [1.737, 1.752, 22.233], [10.475, 5.731, 16.933], [5.237, 8.374, 23.719], [3.488, 4.414, 23.336], [0.86, 4.005, 12.332], [5.239, 1.751, 22.233], [9.424, 1.254, 17.239], [7.018, 8.84, 18.479], [8.565, 2.12, 19.895], [3.486, 3.163, 21.75], [5.425, 9.66, 17.263], [1.609, 1.711, 20.18], [1.741, 5.562, 23.77], [3.487, 0.636, 21.948], [8.738, 7.008, 22.25], [1.737, 3.122, 23.704], [3.519, 5.73, 18.789], [3.969, 1.155, 15.026], [8.738, 10.818, 23.767], [10.488, 5.892, 21.958], [7.058, 7.126, 19.432], [10.487, 9.671, 23.346], [10.45, 2.026, 19.068], [8.956, 7.31, 15.656], [5.238, 3.12, 23.705], [10.48, 3.167, 21.752], [3.405, 7.886, 19.333], [5.238, 5.561, 23.769], [6.86, 2.572, 19.03], [10.479, 8.418, 21.764], [8.735, 8.375, 23.725], [4.552, 7.847, 17.626], [6.986, 3.165, 21.751], [7.606, 3.304, 17.219], [8.737, 1.755, 22.236], [4.166, 4.148, 19.928], [5.24, 7.003, 22.247], [6.989, 4.414, 23.338], [5.948, 4.391, 19.167], [7.47, 3.071, 14.298], [1.464, 6.69, 14.663], [0.481, 0.905, 15.811], [3.488, 9.67, 23.342], [6.99, 5.89, 21.955], [1.739, 10.817, 23.764], [0.242, 8.442, 19.676], [5.236, 10.817, 23.765], [1.735, 8.375, 23.717], [8.739, 5.563, 23.771], [0.533, 7.677, 16.221], [1.788, 5.084, 17.837], [6.988, 9.669, 23.345], [1.666, 7.025, 20.171], [1.738, 7.004, 22.247], [6.988, 0.637, 21.951], [3.485, 8.415, 21.762], [5.196, 7.077, 20.171], [7.912, 6.733, 12.376], [5.048, 2.072, 19.971], [3.811, 10.476, 13.171], [1.365, 1.169, 17.69], [9.319, 8.114, 11.444], [8.808, 5.446, 13.909], [3.122, 0.93, 18.945], [9.511, 1.198, 14.301], [4.142, 6.786, 14.729], [4.972, 5.995, 16.834], [3.071, 3.318, 18.56], [8.555, 5.074, 16.353], [0.664, 9.526, 15.454], [4.186, 0.895, 17.034], [9.652, 10.401, 12.522], [9.55, 3.547, 13.405], [5.05, 8.719, 14.053], [3.905, 9.397, 15.529], [2.09, 1.663, 15.03], [7.207, 6.146, 17.687], [7.662, 1.457, 15.767], [2.945, 5.015, 16.111], [3.023, 4.797, 13.397], [6.862, 6.707, 10.274]]}, "run_times": ["melt and quench of 2 cells with the learned potential PET-MAD, 64 runs (168 atoms): 2,762 to 5,632 s each on 4 vCPUs (AMD EPYC, Intel Xeon).", "r²SCAN relaxation, 128 runs (168 atoms): 359 to 2,607 s each on 16 vCPUs (AMD EPYC, Intel Xeon).", "HSE06 single point, 4 runs (168 atoms): 468 to 1,078 s each on 16 vCPUs (AMD EPYC, Intel Xeon)."]}